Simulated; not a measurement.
{"series": "Exchange of X in PdX2 with H2O, in the gas", "what_changes": "the ligand X", "about": "These values are gathered from the members' own records, and the series may have further members that aren't given here. A pair of members is compared in the methods that have both. The methods disagree on it if two put it in opposite orders, each by more than any stated margin, and it's otherwise too close to tell if one is within that margin. Signs are counted likewise. A percentage is null where the mean size is within the margin. Agreement between methods doesn't show that they're right.", "quantities": [{"quantity": "the reaction's enthalpy at 298 K, in kJ/mol", "methods_and_checks": ["Single points, in Gaussian bases, on PBE0-D3(BJ) structures, with shared vibrational and spin–orbit terms. CCSD(T) is in a triple-zeta basis, with MP2's correction to quadruple zeta. A member may never have been made. The check that follows covers only the members that are marked as within it. On 30 measured exchange enthalpies (nearly all the mean, per ligand, of replacing all of a centre's halides, methyls or hydrides with HF or water), ωB97M-V is off by a mean of 5 kJ/mol (11%), and passes the marks that were set beforehand."], "members": [{"member": "PdCp2 (X = Cp)", "note": "The methods disagree on the spin of PdCp2: the singlet is lower in ωB97M(2). Every value is for the triplet. In ωB97M-V the singlet of PdCp(OH) is only 9 kJ/mol higher, which is too little to be sure of its spin.", "ωB97M-V": 130.4, "PBE0-D3(BJ)": 127.8, "r²SCAN-D4": 119.7, "ωB97M(2)": 140.3, "CCSD(T)": 138.0}, {"member": "Pd(acac)2 (X = acac, acetylacetonato)", "ωB97M-V": 172.6, "PBE0-D3(BJ)": 170.7, "r²SCAN-D4": 179.6, "ωB97M(2)": 186.6, "CCSD(T)": 188.9}, {"member": "Pd(hfac)2 (X = hfac, hexafluoroacetylacetonato)", "ωB97M-V": 180.4, "PBE0-D3(BJ)": 182.0, "r²SCAN-D4": 192.9, "ωB97M(2)": 195.3}, {"member": "Pd(Me-amd)2 (X = Me-amd, N,N'-dimethylacetamidinato)", "ωB97M-V": 131.2, "PBE0-D3(BJ)": 136.4, "r²SCAN-D4": 129.5, "ωB97M(2)": 143.2, "CCSD(T)": 147.9}, {"member": "Pd(iPr-amd)2 (X = iPr-amd, N,N'-diisopropylacetamidinato)", "ωB97M-V": 108.7, "PBE0-D3(BJ)": 110.8, "r²SCAN-D4": 99.6, "ωB97M(2)": 118.3}, {"member": "Pd(dmap)2 (X = dmap, 1-dimethylamino-2-propoxo)", "ωB97M-V": 169.9, "PBE0-D3(BJ)": 165.5, "r²SCAN-D4": 174.4, "ωB97M(2)": 186.7, "CCSD(T)": 192.4}], "agreement": {"margin": 4.0, "all methods": {"on_each_member's_sign": {"agree": 6, "disagree": 0}, "on_each_pair's_order": {"agree": 13, "disagree": 0, "too_close_to_tell": 2}}, "PBE0-D3(BJ) against ωB97M-V": {"on_each_member's_sign": {"agree": 6, "disagree": 0}, "on_each_pair's_order": {"agree": 13, "disagree": 0, "too_close_to_tell": 2}, "mean_difference": 0.0, "mean_absolute_difference_as_percent_of_the_mean_size": 2.0, "mean_absolute_difference_in_changes_between_members_as_percent_of_their_mean_size": 12.5}, "r²SCAN-D4 against ωB97M-V": {"on_each_member's_sign": {"agree": 6, "disagree": 0}, "on_each_pair's_order": {"agree": 13, "disagree": 0, "too_close_to_tell": 2}, "mean_difference": 0.417, "mean_absolute_difference_as_percent_of_the_mean_size": 5.1, "mean_absolute_difference_in_changes_between_members_as_percent_of_their_mean_size": 32.6}, "ωB97M(2) against ωB97M-V": {"on_each_member's_sign": {"agree": 6, "disagree": 0}, "on_each_pair's_order": {"agree": 13, "disagree": 0, "too_close_to_tell": 2}, "mean_difference": 12.9, "mean_absolute_difference_as_percent_of_the_mean_size": 8.6, "mean_absolute_difference_in_changes_between_members_as_percent_of_their_mean_size": 10.1}, "CCSD(T) against ωB97M-V": {"on_each_member's_sign": {"agree": 4, "disagree": 0}, "on_each_pair's_order": {"agree": 4, "disagree": 0, "too_close_to_tell": 2}, "mean_difference": 15.8, "mean_absolute_difference_as_percent_of_the_mean_size": 10.4, "mean_absolute_difference_in_changes_between_members_as_percent_of_their_mean_size": 27.3}}}, {"quantity": "the saddle point's enthalpy over the separate reactants at 298 K, in kJ/mol", "methods_and_checks": ["Single points, in Gaussian bases, on PBE0-D3(BJ) structures, with shared vibrational and spin–orbit terms. CCSD(T) is in a triple-zeta basis, with MP2's correction to quadruple zeta. A member may never have been made. The check that follows covers only the members that are marked as within it. A check on 9 measured activation energies (of β-hydride elimination from alkyls of B, Al and Ga, and of the decay of SiH4, Si2H6 and GeH4) missed its marks, as only 5 gave a saddle in PBE0. With ωB97M-V added for such saddles, 9 of the same cases give one, and ωB97M-V is off by a mean of 10 kJ/mol (6.3%), and most on Si2H6, whose saddle lies under its products. Its changes between like molecules are 83% off, and too few are clear for a verdict. Any complex of the two reactants isn't calculated here. Where a Lewis acid meets a base such as NH3 or H2O, the barrier from their complex can be higher by 100 kJ/mol or more."], "members": [{"member": "PdCp2 (X = Cp)", "note": "In enthalpy the saddle lies below the separate products, so parting those takes more than this barrier. The methods disagree on the spin of PdCp2: the singlet is lower in ωB97M(2). Every value is for the triplet. Its own record has more doubts.", "ωB97M-V": 121.9, "PBE0-D3(BJ)": 109.0, "r²SCAN-D4": 91.6, "ωB97M(2)": 127.3, "CCSD(T)": 127.9}, {"member": "Pd(Me-amd)2 (X = Me-amd, N,N'-dimethylacetamidinato)", "note": "In enthalpy the saddle lies below the separate products, so parting those takes more than this barrier.", "ωB97M-V": 34.6, "PBE0-D3(BJ)": 37.0, "r²SCAN-D4": 28.8, "ωB97M(2)": 41.5, "CCSD(T)": 42.8}, {"member": "Pd(iPr-amd)2 (X = iPr-amd, N,N'-diisopropylacetamidinato)", "note": "In enthalpy the saddle lies below the separate products, so parting those takes more than this barrier.", "ωB97M-V": 27.3, "PBE0-D3(BJ)": 29.4, "r²SCAN-D4": 20.4, "ωB97M(2)": 33.1}, {"member": "Pd(dmap)2 (X = dmap, 1-dimethylamino-2-propoxo)", "note": "In enthalpy the saddle lies below the separate products, so parting those takes more than this barrier.", "ωB97M-V": 53.1, "PBE0-D3(BJ)": 53.6, "r²SCAN-D4": 46.8, "ωB97M(2)": 60.4, "CCSD(T)": 61.9}], "agreement": {"margin": 4.0, "all methods": {"on_each_member's_sign": {"agree": 4, "disagree": 0}, "on_each_pair's_order": {"agree": 6, "disagree": 0}}, "PBE0-D3(BJ) against ωB97M-V": {"on_each_member's_sign": {"agree": 4, "disagree": 0}, "on_each_pair's_order": {"agree": 6, "disagree": 0}, "mean_difference": -1.98, "mean_absolute_difference_as_percent_of_the_mean_size": 7.6, "mean_absolute_difference_in_changes_between_members_as_percent_of_their_mean_size": 15.7}, "r²SCAN-D4 against ωB97M-V": {"on_each_member's_sign": {"agree": 4, "disagree": 0}, "on_each_pair's_order": {"agree": 6, "disagree": 0}, "mean_difference": -12.3, "mean_absolute_difference_as_percent_of_the_mean_size": 20.8, "mean_absolute_difference_in_changes_between_members_as_percent_of_their_mean_size": 24.5}, "ωB97M(2) against ωB97M-V": {"on_each_member's_sign": {"agree": 4, "disagree": 0}, "on_each_pair's_order": {"agree": 6, "disagree": 0}, "mean_difference": 6.35, "mean_absolute_difference_as_percent_of_the_mean_size": 10.7, "mean_absolute_difference_in_changes_between_members_as_percent_of_their_mean_size": 2.2}, "CCSD(T) against ωB97M-V": {"on_each_member's_sign": {"agree": 3, "disagree": 0}, "on_each_pair's_order": {"agree": 3, "disagree": 0}, "mean_difference": 7.67, "mean_absolute_difference_as_percent_of_the_mean_size": 11.0, "mean_absolute_difference_in_changes_between_members_as_percent_of_their_mean_size": 3.2}}}]}